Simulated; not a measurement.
{"formula": "Y2Fe2Ir3B4", "space_group": "Fmmm", "property": "Bader charges", "method": {"name": "r²SCAN, with Bader's analysis of the density", "program": "our DFT code", "known_error": "In our tests on over 100 crystals, our DFT code's and VASP's mean charges of an element differed by 0.01 e in the median, and by about 0.3 e at most, in perchlorates, where our DFT code's match a calculation with all the electrons."}, "notes": ["Sites are numbered by element in the order of the structure's list, and are given only where an element's atoms differ by 0.05 e or more.", "A Bader charge is not an oxidation state: in a salt it's usually smaller, and in an alloy it also counts how the atoms share the space.", "Our own script averages the atoms' charges, and gives any maximum of the density on a bond between two like atoms of a non-metal or metalloid to those atoms.", "Electrons between the atoms, as in an electride, count as an atom's unless the density has a maximum there.", "The values leave out spin–orbit coupling.", "The remaining notes are on the crystal's structure and ground state.", "r²SCAN puts the magnetic metals Cr, Fe and Co too low in energy beside many of their compounds, so one that has been made can seem unstable, most of all where that element is among its competing phases.", "r²SCAN can give a metal moments that are too large, or that the real one lacks, and can choose the wrong order."], "structure": {"cell": {"a": 5.33, "b": 9.733, "c": 11.403}, "sites": [["Y", "8i", 0, 0, 0.358], ["Fe", "8e", 0.25, 0.25, 0], ["Ir", "4a", 0, 0, 0], ["Ir", "8f", 0.25, 0.25, 0.25], ["B", "16m", 0, 0.162, 0.1275]], "relaxed_in": "r²SCAN", "starting_structure": "a calculated one from the Open Quantum Materials Database"}, "values": {"mean_charges_e": {"Y": 1.76, "Fe": 0.27, "Ir": -1.1, "B": -0.19}, "charges_of_unlike_sites_e": {"Ir1": -1.19, "Ir2": -1.05}, "mean_basin_volumes_Å3": {"Y": 14.6, "Fe": 12.2, "Ir": 19.9, "B": 8.7}}, "ground_state": {"method": "r²SCAN", "program": "our DFT code", "energy_above_hull_meV_per_atom": 42, "magnetic_order": "antiferromagnetic"}, "run_times": {"this_property": ["Our DFT code, r²SCAN single point with Bader charges (22 atoms, 384 k-points, spin-polarised): 90 s on 16 vCPUs (AMD EPYC)."]}}